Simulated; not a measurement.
{"formula": "Y3Mg7Ru", "space_group": "P6_3/mmc", "property": "orbital make-up of the electronic states", "method": {"name": "r²SCAN, with Löwdin's projections of the states", "program": "our DFT code", "known_error": "In our tests on 61 crystals, our DFT code and VASP agreed within 0.05 eV on a centre and 1 point on a share nine times in ten, but another choice of orbitals often changes a share by 10 to 60% of itself, and typically moves a centre by 0.1 eV, or by 0.3 for an early metal's d and 0.7 for a metal's p."}, "notes": ["Our DFT code projects the states on free atoms' orbitals, made orthogonal by Löwdin's method, and our own script averages over energy, so counts and shares are approximate.", "A shell's centre is the mean energy of the middle 80% of its filled states, over all its element's atoms, and its marks are the means around their 10% and 90% points. Its count includes its share of the bonds, so a formally empty shell has one too.", "Energies are from the Fermi level, and states are counted down to −12 eV, or −17 for Y 4d. A shell may have gaps between its marks, so its centre is a mean and needn't be a level. Weight in a distant band can pull a mark far out, and the centre too.", "Densities of states are of both spins, and are converged to about 5%, except beside narrow peaks and in dips. Those at the Fermi level are averaged over about 0.1 eV, so beside a steep edge they take in its tail.", "The d shell of Y is wide enough to take in part of the neighbours' states, so its weight in the filled states and at the Fermi level can be too high."], "caution": "Some of these results are doubtful; see the notes after them.", "values": {"filled_shells": {"Y 4d": {"electrons_per_atom": 2.3, "centre_eV": -1.58, "lower_mark_eV": -3.1, "upper_mark_eV": -0.3}, "Ru 4d": {"electrons_per_atom": 7.5, "centre_eV": -2.1, "lower_mark_eV": -3.0, "upper_mark_eV": -1.2}}, "states_at_the_fermi_level_per_eV_per_atom": 0.55, "mean_states_per_eV_per_atom_in_ranges_from_the_fermi_level": {"−1.5 to 0 eV": 0.58, "−0.3 to 0 eV": 0.54, "0 to 0.3 eV": 0.67, "0 to 1.5 eV": 0.57}, "shares_at_the_fermi_level_percent": {"Y 4d": 45, "Ru 4d": 5, "the rest": 50}, "states_at_the_fermi_level_per_eV_per_atom_of_its_element": {"Y 4d": 0.9, "Ru 4d": 0.3}}, "structure": {"cell": {"a": 10.2, "c": 6.056}, "sites": [["Y", "6h", 0.1294, 0.2588, 0.25], ["Mg", "2c", "1/3", "2/3", 0.25], ["Mg", "6g", 0.5, 0, 0], ["Mg", "6h", 0.7736, 0.5472, 0.25], ["Ru", "2a", 0, 0, 0]], "relaxed_in": "r²SCAN", "starting_structure": "a calculated one from the Materials Cloud three-dimensional crystals database, as copied in the data set Massive Atomic Diversity"}, "ground_state": {"method": "r²SCAN", "program": "our DFT code", "energy_above_hull_meV_per_atom": 0, "magnetic_order": "none"}, "notes_on_the_results": {"notes": ["Within 1.5 eV of the Fermi level the density of states, per eV and atom and averaged over about 0.1 eV, is highest (0.72) at −1.30 eV. Within 1.5 eV of the Fermi level it is lowest (0.46) at +0.70 eV.", "The rest of the states lies in shells that aren't named, such as most elements' outer s, or in no orbital, as between the atoms. At the Fermi level it is so large that the named shells are a poor description. Most metals' empty p shells aren't projected on, so their neighbours' counts and shares take in part of that weight."]}, "run_times": {"this_property": ["Our DFT code, r²SCAN single point with density of states (22 atoms, 96 k-points, 704-point k-mesh for the density of states): 42 s on 16 vCPUs (AMD EPYC)."]}}